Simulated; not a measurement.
{"formula": "CuGaOS", "space_group": "P2_1/c", "property": "effective masses", "method": {"name": "r²SCAN without spin–orbit coupling or phonons, as the bare bands' conductivity masses, averaged over each edge's carriers at 300 K", "program": "The DFT code and BoltzTraP2 26.3.1"}, "notes": ["A carrier's mass is the harmonic mean over directions.", "The distance to the next band is the least at one k-point, among the states within 0.1 eV of the edge.", "The remaining notes are on the crystal's structure and ground state.", "r²SCAN puts Cu's and Ag's filled d levels too high, so such a compound's gap is typically 0.6 to 1.1 eV too narrow, and can close."], "caution": "Some of these results are doubtful; see the notes after them.", "structure": {"cell": {"a": 8.684, "b": 5.255, "c": 5.885, "beta": 86.36}, "sites": [["Cu", "4e", 0.0229, 0.2453, 0.4939], ["Ga", "4e", 0.3911, 0.0846, 0.6726], ["O", "4e", 0.468, 0.1906, 0.3785], ["S", "4e", 0.1461, 0.5138, 0.2384]], "relaxed_in": "r²SCAN", "starting_structure": "a calculated one from the Open Quantum Materials Database"}, "values": {"electron_mass_mₑ": 0.19, "electron_masses_by_direction_mₑ": {"along a": 0.18, "along b": 0.19, "normal to the ab plane": 0.22}, "electron_density_of_states_mass_mₑ": 0.18, "effective_density_of_conduction_states_at_300_K_per_cm3": 1.9e+18, "conduction_bottom_at": "Γ", "distance_to_the_next_conduction_band_eV": 2.46, "hole_mass_mₑ": 1.8, "hole_masses_by_direction_mₑ": {"along c": 1.0, "along b": 1.6, "normal to the bc plane": 35}, "hole_density_of_states_mass_mₑ": 4.4, "effective_density_of_valence_states_at_300_K_per_cm3": 2.3e+20, "valence_top_at": "Γ", "distance_to_the_next_valence_band_eV": 0.0}, "ground_state": {"method": "r²SCAN", "program": "dft", "energy_above_hull_meV_per_atom": 90, "magnetic_order": "none"}, "notes_on_the_results": {"notes": ["The gap of these bands, 0.44 eV, is well under HSE06's with spin–orbit coupling, 1.33, so a light band's mass is probably too light."], "on_the_method": {"known_error": "These bands' gap is far from HSE06's, which our tests don't cover, and a light band's mass can then be off by a factor of two or more."}}, "run_times": {"this_property": ["r²SCAN single point with band energies, 6 runs (16 atoms, 90 k-points): from 9 s (bands at 66 k-points) to 46 s (bands at 320 k-points) on 16 vCPUs, summing to 2.7 min.", "BoltzTraP2, band interpolation and Boltzmann transport (16 atoms, 5 bands, 707 irreducible k-points): 24 s on 4 vCPUs (AMD EPYC).", "Together these used 45 vCPU-minutes."]}}